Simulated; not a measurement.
{"material": "amorphous SiO₂/largely crystalline HfO₂ with an oxide layer of 75% Be and 25% Sr", "family": "dipole layers between amorphous silica and largely crystalline hafnia", "design": {"dopant": "Be", "codopant": "Sr", "share": 25}, "added_cations_1e14_per_cm2": {"Be": 5.44, "Sr": 1.81}, "method": "Learned potentials made this structure. NEP89 quenched the two films, and PET-MAD relaxed them, and then, with every mass set to 25 u, melted the middle of the stack at 5000 K, held it at 3200 K for 4.5 ps, cooled it to 1400 K in 9 ps and then to 100 K, and relaxed it. r²SCAN at 500 eV (PAW, Γ point, dipole correction) then relaxed it for up to 12 steps, towards 0.12 eV/Å. Atoms tagged 0 stayed where the potentials put them, and those tagged 2 moved as one body. The undoped stacks' and crystalline oxides' values were calculated beforehand in the DFT code, with the same PAW files. A threshold shift is the vacuum step of a blank, which is the same stack with a layer of HfO₂, less this stack's.", "check_against_measurements": "This method missed its check: for six elements, differences between mean shifts were 0.32 V off, where 0.25 was allowed and predicting no change gives 0.44. That supports a large change's direction, and not its size. The other quantities are unchecked. No measured shift was compared for Be. Measured with Sr alone, in other stacks: the most negative of five caps of unknown dose (Kirsch et al., Applied Physics Letters, 2008), whose shifts were 0.25 to 0.6 V in size (Sivasubramani et al., VLSI Symposium 2007).", "limits": "There is no silicon channel, gate metal or fixed charge, and the layer was put at the interface by hand. The potentials have no explicit long-range electrostatics. PET-MAD's energies favour large dipoles more than r²SCAN's do, so it probably exaggerates differences between layers. The slab's free faces can set its gap. The melt's height is fixed by an assumed volume for each oxide, which the added thickness mostly repeats.", "note": "This is one small glass. Its step scatters from glass to glass by 0.6 to 1.2 V, depending on the layer, so only the mean of many is a prediction. A state's shares are as the DFT code divides it among the atoms, and another division would give other shares.", "zero_of_the_shifts": "The blank only adds HfO₂ to HfO₂, which should shift nothing, yet its vacuum step lies 0.26 ± 0.05 V from that of the stack with no layer, for an unknown cause. So the zero of these shifts is unsure by about that much, and those from the blank were mostly more negative than the measured ones.", "threshold_shift_of_all_cells_V": {"mean": -0.321, "standard_error": 0.072, "cells": 128, "mean_from_the_stack_with_no_layer": -0.056}, "r2SCAN": {"vacuum_step_hafnia_less_silica_eV": -0.266, "slab_gap_eV": 4.327, "highest_filled_state_shares": {"Si": 0.01, "O": 0.93, "Hf": 0.04, "Be": 0.02, "Sr": 0.0}, "lowest_empty_state_shares": {"Si": 0.23, "O": 0.69, "Hf": 0.03, "Be": 0.01, "Sr": 0.04}, "threshold_shift_V": -1.334, "largest_force_left_eV_per_angstrom": 0.073, "dopants": {"Be": {"effective_coordination_number": 3.55, "oxygen_bond_angstrom": 1.616, "share_of_its_oxygens_on_Si": 0.62, "share_of_its_oxygens_on_Hf": 0.71}, "Sr": {"effective_coordination_number": 4.14, "oxygen_bond_angstrom": 2.498, "share_of_its_oxygens_on_Si": 0.67, "share_of_its_oxygens_on_Hf": 0.33}}, "Si_O_Si_bridges": 38, "oxygens_on_one_Si": 20, "O_O_bonds": 0}, "structure_from_the_learned_potentials": {"cell_angstrom": [10.5, 10.5, 28.0], "elements": "Si Si Si Si O Si O O O O O O O O Si O Si O O O O Si Si O Si O Si Si O Si O Si O O Si O O Si Si O Si O O O Si O Si O O O O O O O O Si O O O Si O O O O O O Si O O O Si O O O O Hf Hf Hf O O Hf O Hf O Hf O O Hf O O Hf Hf O O Hf Hf O O Hf Hf O O O O Hf O O Hf O Hf O O Hf O O O O O O O Hf O O O O Hf Hf O O O O O Hf Hf O O O O O O O O Hf Hf O O Be Sr O O O Be O Be Sr O O Be Be Be", "tags": "1011010101001010100110011001000000101001000111001101111100101101010111101222222221111221111221211111112211122121212122121112112122111222121222221111111111111111", "positions_angstrom": [[6.509, 4.404, 16.04], [0.029, 0.477, 6.309], [5.648, 2.087, 11.794], [1.236, 1.031, 9.864], [0.359, 4.674, 5.67], [9.18, 2.385, 11.133], [9.82, 3.483, 7.692], [9.234, 3.365, 12.427], [0.684, 6.24, 7.88], [10.322, 5.809, 12.819], [0.181, 1.954, 5.658], [3.672, 9.9, 7.962], [0.047, 7.144, 10.365], [10.15, 7.222, 5.681], [4.617, 3.908, 9.596], [7.643, 7.976, 5.759], [10.372, 5.936, 9.278], [6.54, 6.491, 7.557], [8.519, 3.264, 5.389], [4.16, 9.719, 10.691], [2.728, 9.94, 13.509], [5.299, 6.483, 8.569], [2.772, 0.63, 7.36], [1.438, 3.616, 12.338], [7.547, 10.441, 10.976], [7.267, 3.893, 7.612], [9.726, 9.904, 8.83], [1.875, 4.553, 11.054], [4.418, 3.445, 8.061], [9.18, 8.419, 6.186], [9.658, 9.838, 5.51], [4.358, 3.107, 6.49], [4.987, 6.878, 5.478], [2.139, 1.494, 8.588], [0.664, 6.874, 11.929], [1.559, 10.446, 6.518], [5.316, 0.016, 13.763], [0.732, 6.16, 6.25], [6.57, 6.749, 5.969], [5.146, 7.686, 9.716], [3.713, 6.039, 6.141], [9.44, 8.628, 7.805], [3.912, 6.239, 7.745], [5.551, 3.205, 10.665], [5.256, 8.63, 11.126], [4.306, 8.657, 15.256], [8.556, 4.02, 8.567], [9.779, 0.637, 7.754], [6.279, 0.909, 10.88], [0.144, 3.421, 15.396], [2.232, 6.563, 5.748], [0.059, 1.996, 10.341], [5.449, 5.27, 9.566], [8.61, 0.952, 11.703], [8.361, 3.14, 9.923], [9.971, 1.921, 15.22], [7.074, 5.351, 5.319], [8.817, 5.601, 8.89], [0.592, 4.664, 10.02], [9.993, 3.36, 6.081], [2.098, 6.114, 11.522], [2.1, 0.799, 11.194], [3.708, 4.437, 5.793], [0.652, 9.976, 9.585], [3.584, 1.677, 6.402], [0.823, 8.257, 12.659], [7.146, 3.866, 5.987], [3.134, 4.005, 10.245], [4.685, 8.174, 12.598], [8.388, 10.005, 9.673], [4.273, 9.272, 13.8], [5.812, 2.971, 5.757], [7.746, 2.551, 19.262], [0.772, 6.548, 22.629], [7.775, 6.548, 22.621], [4.275, 10.429, 21.151], [6.024, 2.594, 22.252], [7.774, 10.431, 21.153], [6.024, 4.064, 20.859], [9.526, 6.593, 20.666], [9.523, 2.593, 22.258], [0.449, 1.254, 14.053], [5.261, 1.666, 14.886], [5.53, 0.809, 16.65], [0.795, 9.497, 17.091], [6.026, 6.592, 20.666], [9.525, 4.064, 20.867], [3.897, 4.286, 17.364], [2.475, 8.319, 17.098], [2.593, 0.24, 17.005], [4.32, 9.331, 17.169], [7.775, 5.179, 21.148], [7.77, 3.741, 22.679], [0.757, 5.502, 19.008], [0.775, 5.181, 21.154], [2.169, 1.572, 13.242], [3.35, 1.974, 14.694], [7.04, 3.37, 17.187], [0.563, 4.454, 17.098], [2.705, 1.43, 18.543], [4.301, 7.891, 18.677], [6.83, 9.028, 11.399], [2.521, 1.345, 20.669], [2.523, 9.317, 20.868], [9.395, 1.462, 18.557], [9.246, 8.715, 17.223], [2.149, 3.137, 17.622], [0.772, 10.431, 21.154], [6.026, 1.341, 20.668], [6.107, 6.918, 18.528], [2.52, 6.595, 20.67], [5.046, 3.673, 15.684], [4.274, 5.18, 21.15], [6.304, 8.643, 17.334], [4.276, 6.546, 22.624], [4.433, 2.708, 18.539], [9.523, 9.316, 20.862], [4.275, 3.739, 22.677], [4.384, 0.18, 18.985], [6.025, 9.313, 20.862], [6.126, 1.603, 18.515], [7.778, 0.109, 18.713], [7.844, 5.35, 18.962], [0.774, 1.299, 22.629], [9.823, 6.021, 16.793], [9.529, 6.985, 18.573], [2.524, 2.593, 22.254], [10.08, 0.983, 16.598], [7.773, 8.99, 22.679], [0.771, 8.991, 22.68], [0.743, 0.478, 18.94], [0.723, 8.107, 18.758], [2.436, 6.918, 18.536], [2.523, 7.844, 22.255], [4.275, 8.988, 22.678], [0.774, 3.741, 22.682], [5.901, 5.706, 16.84], [7.774, 1.298, 22.628], [4.205, 5.409, 18.98], [4.273, 1.297, 22.623], [2.524, 4.066, 20.865], [9.524, 1.344, 20.672], [6.025, 7.842, 22.252], [9.523, 7.842, 22.252], [2.408, 5.579, 16.924], [7.795, 7.911, 19.083], [7.811, 3.185, 13.914], [2.637, 8.323, 9.194], [9.663, 3.372, 18.039], [8.441, 2.043, 14.743], [6.368, 2.544, 13.181], [7.765, 9.09, 17.971], [4.109, 1.659, 12.082], [1.378, 9.075, 13.853], [9.304, 7.392, 14.969], [7.434, 4.53, 14.737], [0.628, 8.973, 15.169], [3.612, 0.482, 11.206], [10.448, 4.255, 12.793], [8.055, 3.861, 18.386]]}, "structure_after_r2SCAN": {"cell_angstrom": [10.5, 10.5, 28.0], "elements": "Si Si Si Si O Si O O O O O O O O Si O Si O O O O Si Si O Si O Si Si O Si O Si O O Si O O Si Si O Si O O O Si O Si O O O O O O O O Si O O O Si O O O O O O Si O O O Si O O O O Hf Hf Hf O O Hf O Hf O Hf O O Hf O O Hf Hf O O Hf Hf O O Hf Hf O O O O Hf O O Hf O Hf O O Hf O O O O O O O Hf O O O O Hf Hf O O O O O Hf Hf O O O O O O O O Hf Hf O O Be Sr O O O Be O Be Sr O O Be Be Be", "tags": "1011010101001010100110011001000000101001000111001101111100101101010111101222222221111221111221211111112211122121212122121112112122111222121222221111111111111111", "positions_angstrom": [[6.756, 4.354, 15.694], [0.029, 0.477, 6.309], [5.768, 2.086, 11.601], [1.272, 1.0, 9.863], [0.359, 4.674, 5.67], [9.255, 2.395, 11.134], [9.82, 3.483, 7.692], [9.338, 3.365, 12.427], [0.684, 6.24, 7.88], [10.552, 5.754, 12.914], [0.181, 1.954, 5.658], [3.672, 9.9, 7.962], [0.068, 7.053, 10.388], [10.15, 7.222, 5.681], [4.6, 3.905, 9.581], [7.643, 7.976, 5.759], [10.392, 5.881, 9.278], [6.54, 6.491, 7.557], [8.519, 3.264, 5.389], [4.294, 9.732, 10.623], [2.932, 9.897, 13.334], [5.299, 6.483, 8.569], [2.772, 0.63, 7.36], [1.562, 3.528, 12.34], [7.605, 10.453, 10.947], [7.267, 3.893, 7.612], [9.726, 9.904, 8.83], [1.889, 4.447, 11.027], [4.418, 3.445, 8.061], [9.18, 8.419, 6.186], [9.658, 9.838, 5.51], [4.358, 3.107, 6.49], [4.987, 6.878, 5.478], [2.139, 1.494, 8.588], [0.799, 6.774, 11.904], [1.559, 10.446, 6.518], [5.5, -0.051, 13.465], [0.732, 6.16, 6.25], [6.57, 6.749, 5.969], [5.265, 7.755, 9.6], [3.713, 6.039, 6.141], [9.44, 8.628, 7.805], [3.912, 6.239, 7.745], [5.681, 3.206, 10.488], [5.379, 8.624, 11.019], [4.605, 8.564, 15.006], [8.556, 4.02, 8.567], [9.779, 0.637, 7.754], [6.362, 0.902, 10.676], [0.288, 3.429, 14.795], [2.232, 6.563, 5.748], [0.121, 1.975, 10.357], [5.302, 5.339, 9.644], [8.655, 0.953, 11.682], [8.418, 3.133, 9.925], [10.115, 1.841, 14.868], [7.074, 5.351, 5.319], [8.817, 5.601, 8.89], [0.613, 4.591, 9.984], [9.993, 3.36, 6.081], [2.197, 6.009, 11.416], [2.204, 0.738, 11.129], [3.708, 4.437, 5.793], [0.659, 9.961, 9.573], [3.584, 1.677, 6.402], [1.052, 8.234, 12.43], [7.146, 3.866, 5.987], [3.133, 3.838, 10.235], [4.778, 8.055, 12.418], [8.4, 9.993, 9.645], [4.449, 9.211, 13.585], [5.812, 2.971, 5.757], [8.045, 2.494, 18.901], [1.056, 6.429, 22.237], [8.06, 6.429, 22.23], [4.56, 10.31, 20.759], [6.309, 2.475, 21.86], [8.059, 10.312, 20.761], [6.309, 3.945, 20.467], [9.811, 6.474, 20.274], [9.808, 2.474, 21.866], [0.557, 1.11, 13.732], [5.518, 1.592, 14.615], [5.834, 0.694, 16.327], [1.106, 9.402, 16.812], [6.31, 6.473, 20.274], [9.81, 3.946, 20.476], [4.134, 4.189, 16.958], [2.778, 8.233, 16.779], [2.875, 0.148, 16.657], [4.626, 9.248, 16.896], [8.06, 5.06, 20.757], [8.055, 3.622, 22.287], [1.032, 5.371, 18.588], [1.059, 5.062, 20.762], [2.34, 1.581, 13.13], [3.578, 1.9, 14.547], [7.242, 3.294, 16.842], [0.811, 4.423, 16.711], [2.963, 1.362, 18.163], [4.6, 7.789, 18.36], [6.929, 9.034, 11.382], [2.806, 1.226, 20.277], [2.808, 9.198, 20.476], [9.658, 1.395, 18.189], [9.52, 8.671, 16.936], [2.366, 3.049, 17.207], [1.057, 10.312, 20.763], [6.311, 1.222, 20.277], [6.406, 6.828, 18.172], [2.805, 6.476, 20.279], [5.309, 3.62, 15.297], [4.559, 5.061, 20.758], [6.612, 8.544, 16.986], [4.561, 6.427, 22.232], [4.676, 2.615, 18.121], [9.808, 9.197, 20.471], [4.56, 3.62, 22.285], [4.655, 0.107, 18.619], [6.31, 9.194, 20.47], [6.405, 1.555, 18.161], [8.047, 0.043, 18.337], [8.12, 5.265, 18.557], [1.058, 1.18, 22.238], [10.09, 5.982, 16.415], [9.798, 6.924, 18.22], [2.809, 2.474, 21.863], [10.356, 0.981, 16.252], [8.057, 8.871, 22.287], [1.056, 8.872, 22.288], [1.014, 0.388, 18.556], [1.02, 7.99, 18.428], [2.739, 6.804, 18.164], [2.808, 7.725, 21.864], [4.56, 8.869, 22.286], [1.059, 3.622, 22.29], [6.152, 5.652, 16.474], [8.059, 1.18, 22.236], [4.445, 5.295, 18.575], [4.558, 1.178, 22.232], [2.809, 3.947, 20.474], [9.808, 1.225, 20.28], [6.309, 7.723, 21.86], [9.808, 7.724, 21.86], [2.666, 5.499, 16.51], [8.074, 7.837, 18.764], [8.079, 3.166, 13.622], [2.666, 8.333, 9.305], [9.902, 3.306, 17.572], [8.554, 1.958, 14.528], [6.565, 2.509, 12.937], [8.045, 9.019, 17.65], [4.23, 1.688, 11.929], [1.593, 9.046, 13.618], [9.423, 7.456, 14.71], [7.716, 4.505, 14.432], [0.851, 8.906, 14.915], [3.718, 0.476, 11.127], [10.629, 4.117, 13.193], [8.326, 3.777, 17.985]]}, "run_times": ["melt and quench of 2 cells with the learned potential PET-MAD, 64 runs (160 atoms): 2,404 to 5,234 s each on 4 vCPUs (AMD EPYC, Intel Xeon).", "r²SCAN relaxation, 128 runs (160 atoms): 104 to 851 s each on 16 vCPUs (AMD EPYC, Intel Xeon).", "HSE06 single point, 4 runs (160 atoms): 372 to 573 s each on 16 vCPUs (AMD EPYC, Intel Xeon)."]}